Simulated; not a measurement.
{"formula": "CoIrTe4", "space_group": "P2/m", "property": "one free layer's structure and bands, and the energy to peel it off the crystal", "method": {"name": "r²SCAN+rVV10", "program": "dft", "known_error": "In our tests its exfoliation energies lay within the wide scatter of measurements for three crystals and 35% under the one measurement for a fourth, and of gapless layers only graphene has been compared, whose work function it put 0.3 eV too low."}, "notes": ["Energies are for each Å² that the layer has in the crystal.", "The layer's values leave out spin–orbit coupling.", "The shortest contact between the crystal's layers is Te–Te.", "The layer was relaxed with about 14 Å of vacuum between its images, keeping its symmetry, and wasn't tested for distortions or unstable vibrations. Its cell is converged to about 0.3% by its stress, with any steps made between relaxations in fixed cells.", "The space group and the ground state are the bulk crystal's, as are the sizes of the errors in the later notes, though their warnings about the method hold for the layer too."], "values": {"exfoliation_energy_meV_per_Å2": 41.8, "exfoliation_energy_meV_per_atom": 179, "layer_band_gap_eV": 0.0, "layer_states_at_fermi_level_per_eV_per_atom": 0.55, "layer_work_function_eV": 5.13, "layer_magnetic_order": "none", "layer_thickness_between_outermost_nuclei_Å": 3.01, "layer_strain_when_freed_percent": {"least": -4.2, "greatest": -3.5}, "layer_spacing_in_the_crystal_Å": 5.49, "shortest_contact_between_layers_Å": 3.55}, "structure": {"free_layer": {"layer_group_in_its_standard_setting": "p2/m11", "cell": {"a": 3.723, "b": 6.371, "gamma": 90.0}, "columns": ["element", "x", "y", "height_Å"], "atoms": [["Co", 0.0, 0.0, 0.0], ["Ir", 0.5, 0.5, 0.0], ["Te", 0.0, 0.6767, -1.504], ["Te", 0.5, 0.1524, -1.453], ["Te", 0.5, 0.8476, 1.453], ["Te", 0.0, 0.3233, 1.504]], "relaxed_in": "r²SCAN+rVV10"}, "bulk_crystal": {"cell": {"a": 5.494, "b": 3.856, "c": 6.653, "beta": 90.17}, "sites": [["Co", "1a", 0, 0, 0], ["Ir", "1f", 0, 0.5, 0.5], ["Te", "2m", 0.2513, 0, 0.6763], ["Te", "2n", 0.2389, 0.5, 0.1563]], "relaxed_in": "r²SCAN+rVV10", "starting_structure": "a calculated one from the Alexandria database"}}, "ground_state": {"method": "r²SCAN+rVV10", "program": "dft", "energy_above_hull_meV_per_atom": 41, "magnetic_order": "none"}, "run_times": {"this_property": ["r²SCAN+rVV10 single point, 13 runs (6 atoms): from 13 s to 45 s (both of those: 1,620 k-points) on 16 vCPUs (AMD EPYC), summing to 5.1 min.", "r²SCAN+rVV10 single point, 2 runs (6 atoms, 135 k-points, cell with vacuum): 22 to 24 s each on 4 vCPUs (AMD EPYC).", "r²SCAN+rVV10 relaxation in a fixed cell, 6 runs (6 atoms, 135 k-points, cell with vacuum): from 11 s (4 steps) to 14 s (5 steps) on 16 vCPUs (AMD EPYC), summing to 78 s.", "r²SCAN+rVV10 single point with band energies (6 atoms, 135 k-points, bands at 168 k-points, cell with vacuum): 16 s on 16 vCPUs (AMD EPYC).", "Together these used 1.8 vCPU-hours."]}}